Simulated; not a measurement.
{"formula": "HfSnSi2O7", "space_group": "C2", "property": "point defect", "of": {"defect": "F on O's site", "site": ["O", "4c", 0.1373, 0.1926, 0.2632]}, "method": {"name": "HSE06 supercell at one k-point, with the atoms held where r²SCAN left them after a search in PBEsol, and corrected for its size", "program": "VASP 6.6.1, with our DFT code for the band gap and the permittivities, and pydefect 0.10.1 for the correction"}, "notes": ["Only the nearest neighbours are listed, so longer bonds may be left out.", "The remaining notes are on the crystal's structure and ground state.", "The gap in r²SCAN is typically 20 to 30% too narrow, by our tests."], "caution": "Some of these results are doubtful; see the notes after them.", "values": {"host_band_gap_eV": 4.16, "stable_charges": [1, -1], "further_charges_may_be_stable": true, "transition_levels": [{"charges": "+1/-1", "above_valence_band_eV": 3.08, "below_conduction_band_eV": 1.08}]}, "structure": {"cell": {"a": 7.013, "b": 8.667, "c": 4.661, "beta": 100.49}, "sites": [["Hf", "2a", 0, 0, 0], ["Sn", "2a", 0, 0.3931, 0], ["Si", "4c", 0.2111, 0.6812, 0.428], ["O", "2b", 0, 0.6268, 0.5], ["O", "4c", 0.1373, 0.1926, 0.2632], ["O", "4c", 0.1808, 0.8404, 0.2381], ["O", "4c", 0.2081, 0.0447, 0.7575]], "relaxed_in": "r²SCAN", "starting_structure": "a calculated one from the Open Quantum Materials Database"}, "ground_state": {"method": "r²SCAN", "program": "our DFT code", "energy_above_hull_meV_per_atom": 97, "magnetic_order": "none"}, "notes_on_the_results": {"notes": ["Charges from +1 to −1 were calculated, in a supercell of 88 atoms whose images lie 10.6 Å apart. There, at one mean-value k-point, away from Γ, VASP relaxed 13 defect structures with PBEsol, and then, with r²SCAN, the best at each charge that the defect held. A relaxation stops, often at its first step in the second functional, once it is predicted to gain under 4 meV more in the first or 8 meV in the second, and that gain is counted. One that runs out of steps may have up to 50 meV left. The size correction (after Kumagai and Oba) uses a static permittivity of 11 to 68 by axis. Of three sites it is on the one that is lowest at a charge of +1, by 0.18 and 0.96 eV in PBEsol. Its other charges were started only there, and on another site its levels may differ. Of the four sites that O has, only three were calculated.", "VASP then ran HSE06 on three of the defect's structures and on the perfect cell, with the atoms held. Those are the states that were stable in r²SCAN or might become so, and the hybrid hasn't tested any other charge. The valence-band top is the perfect cell's highest level, moved by r²SCAN's step from its k-point to the true top, and the gap of 4.2 eV is HSE06's by our DFT code. These values leave out spin–orbit coupling, which narrows the ground state's gap by 0.04 eV.", "As the Fermi level rises through the gap, the defect's charge goes from +1 to −1. (+1/−1) lies 3.08 eV above the valence-band top and 1.08 eV below the conduction-band bottom. It takes more than one electron at once, but there the charge 0 lies 0.02 eV higher, so near that a negative U isn't shown.", "Counting from the valence-band top, the study from r²SCAN's energies, in the same gap, has (+1/0) at 2.68 eV; (0/−1) unsettled at 3.26 eV. That study's energy at a charge of 0 isn't plain r²SCAN's, whose self-interaction tends to spread a carrier. The trapped electron's energy is taken from its orbital, as calculated in the same structure without that carrier.", "At a charge of +1, it has 1 Si at 1.66 Å and 1 Hf at 2.46 Å, where O had 1 Si at 1.63 Å, 1 Hf at 2.19 Å and 1 Sn at 2.24 Å (of which 1 Sn is now 2.59 Å away). At a charge of −1, it has 1 Hf at 2.08 Å and 1 Sn at 2.20 Å, where O had 1 Si at 1.63 Å, 1 Hf at 2.19 Å and 1 Sn at 2.24 Å (of which 1 Si is now 2.85 Å away), and one Si atom has moved 1.2 Å away from the defect's site.", "With self-interaction taken out, the study in r²SCAN traps an electron 1.48 eV from the conduction-band bottom, at a charge of 0. Methods can differ by half an eV or more on such a carrier, even on one structure.", "HSE06 often makes so wide a gap too narrow, by a few tenths of an eV or, in the widest, by over 2 eV, so levels may lie further from one edge or both than is given, and one just inside the true gap may be missed."], "on_the_method": {"known_error": "Twenty donors' levels were 0.13 eV from measured ones on average, but the eight deeper than 0.1 eV were 0.3 off and the worst 1.2."}}, "run_times": {"this_property": ["Our DFT code, r²SCAN single point (11 atoms, 75 k-points): 14 s on 4 vCPUs (Intel Xeon).", "Our DFT code, HSE06 single point (11 atoms, 36 k-points): 23 s on 16 vCPUs (AMD EPYC).", "Our DFT code, r²SCAN single point with band energies (11 atoms, 196 k-points, bands at 4 k-points): 20 s on 4 vCPUs (Intel Xeon).", "Our DFT code, r²SCAN DFPT Γ-point phonons, permittivity and Born charges with their ground state (11 atoms, 75 k-points, further k-points of its own for the field's response): 23 s on 16 vCPUs (AMD EPYC).", "pydefect, finite-size charge corrections, 17 runs: 2 to 4 s each on 4 vCPUs, summing to 50 s.", "Its runs, timed or not, include those on the perfect crystal, and the semilocal search for the defect's structures."]}}